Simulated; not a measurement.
{"formula": "Ag2MoI4O14", "space_group": "C2/c", "property": "spin–orbit splittings at the band edges", "method": {"name": "r²SCAN with spin–orbit coupling", "program": "dft", "known_error": "In our tests on 11 semiconductors with no atom heavier than tellurium, r²SCAN's split-off energies were typically 5% under the measured ones (in Carrier and Wei, arXiv:cond-mat/0403409), while its gaps are usually too narrow, and its spin splittings have had only one test against measurement (Sakano et al., arXiv:1205.3005)."}, "notes": ["The bands, and so the gap, were made self-consistent with spin–orbit coupling, with no atom moved.", "The crystal has an inversion, which with time reversal keeps every level twofold, so no band's spins are split.", "Coordinates of k are in the reciprocal axes of the conventional cell.", "The remaining notes are on the crystal's structure and ground state.", "r²SCAN puts Cu's and Ag's filled d levels too high, so such a compound's gap is typically 0.8 to 1.5 eV too narrow, and can close."], "values": {"r²SCAN_gap_without_the_coupling_eV": 2.12, "r²SCAN_gap_with_the_coupling_eV": 2.07, "valence_top_at": "zone-boundary point k = (1, 0, 0)", "conduction_bottom_at": "near k = (0.04, 0.46, 0)", "valence_spin_splitting_meV": 0, "valence_spin_splitting_coefficient_α_eV_Å": 0, "conduction_spin_splitting_meV": 0, "conduction_spin_splitting_coefficient_α_eV_Å": 0}, "structure": {"cell": {"a": 12.571, "b": 5.702, "c": 17.516, "beta": 99.07}, "sites": [["Ag", "8f", 0.1747, -0.0014, 0.4615], ["Mo", "4e", 0, 0.9264, 0.25], ["I", "8f", 0.0435, 0.4134, 0.5886], ["I", "8f", 0.2125, 0.5048, 0.8265], ["O", "8f", 0.0128, 0.151, 0.8592], ["O", "8f", 0.0493, 0.3062, 0.9976], ["O", "8f", 0.1093, 0.1107, 0.2552], ["O", "8f", 0.1146, 0.3707, 0.7491], ["O", "8f", 0.1224, 0.3899, 0.3907], ["O", "8f", 0.1619, 0.2553, 0.5681], ["O", "8f", 0.2362, 0.2547, 0.1213]], "relaxed_in": "r²SCAN", "starting_structure": "a measured one from the Crystallography Open Database"}, "ground_state": {"method": "r²SCAN", "program": "dft", "energy_above_hull_meV_per_atom": 0, "magnetic_order": "none"}, "notes_on_the_results": {"notes": ["Without the coupling, neither edge is a threefold level that lies clear of the other bands, so no split-off energy is given."]}, "run_times": {"this_property": ["r²SCAN+SOC single point with band energies (42 atoms, 15 k-points, with a search for the band edges over many further k-points): 47 s on 16 vCPUs (AMD EPYC)."]}}